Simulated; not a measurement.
{"formula": "BeSnSb2", "space_group": "I-42d", "property": "surface energy and band edges", "of": {"face": "(0 0 1)", "termination": "half a plane of Sb, with BeSn at 1.52 Å beneath it as cut"}, "method": {"name": "r²SCAN+rVV10 on a slab, with HSE06 for the band edges that are marked so", "program": "dft", "known_error": "In our tests on ten faces, ionisation energies were on average 0.4 eV off in HSE06 and 0.8 in r²SCAN, and up to 1.1 and 1.7 too low (MgO), and seven faces' affinities 0.3 and 0.4 eV off on average, and up to 0.9 and 1.2; the surface energy is untested."}, "notes": ["The cut leaves half of one plane on each side, and a face that ends in a whole plane can have very different values.", "The cut breaks 5.5 Be–Sb (2.46 Å) and 5.5 Sn–Sb (2.82 Å) bonds per nm², for the two new faces together.", "The slab is bare and stoichiometric. A learned potential (PET-OMat) chose its cut and starting positions, from which r²SCAN+rVV10 relaxed it, with its middle held. A reconstruction may have been missed.", "The remaining notes are on the crystal's structure and ground state.", "With spin–orbit coupling a gap in r²SCAN+rVV10 is usually too narrow, so it needn't be nearer the real one than the gap without."], "caution": "Some of these results are doubtful; see the notes after them.", "values": {"surface_energy_J_per_m2": 0.87, "ionisation_energy_eV": 4.78, "electron_affinity_eV": 4.54, "ionisation_energy_hse06_eV": 4.91, "electron_affinity_hse06_eV": 4.36, "gap_at_face_eV": 0.23, "tensile_surface_stress_averaged_over_directions_N_per_m": 0.8, "outer_atoms_move_out_from_slab_middle_A": {"Sb": 0.08}}, "structure": {"cell": {"a": 6.054, "c": 12.141}, "sites": [["Be", "4a", 0, 0, 0], ["Sn", "4b", 0, 0, 0.5], ["Sb", "8d", 0.1978, 0.25, 0.125]], "relaxed_in": "r²SCAN+rVV10", "starting_structure": "a calculated one, made by putting other elements into a structure from the Materials Project or the Crystallography Open Database and relaxing it with the learned potential PET-OMat", "slab": {"atoms": 64, "thickness_A": 24.3, "surface_cell": {"a": 6.05, "b": 12.11, "gamma": 90.0}}}, "ground_state": {"method": "r²SCAN+rVV10", "program": "dft", "energy_above_hull_meV_per_atom": 0, "magnetic_order": "none"}, "notes_on_the_results": {"notes": ["Relaxing moves Sn atoms by up to 1.3 Å, so the values are of a face that has rearranged, and may no longer end as it was cut.", "The values leave out spin–orbit coupling, which takes the crystal's gap from 0.23 to 0.00 eV, and can move both band edges. If it inverts the bands, the real face may have states that cross the gap.", "Another cut of this face gives 0.85 J/m², as the mean of its two sides.", "Another cut of this face, which the learned potential puts about as low or lower, wasn't calculated to the end or failed a check.", "The remaining notes are on the crystal's structure and ground state.", "In r²SCAN+rVV10, a gap as narrow as this crystal's is often half the real one, or less."]}, "run_times": {"this_property": ["The learned potential PET-OMat, first guess at the structure, which DFT may not use (8 atoms): 11 s on 4 vCPUs (AMD EPYC).", "The learned potential PET-OMat, screening and relaxations of candidate slabs, 4 runs (at most 128 atoms): from 49 s (1 face) to 3.6 min (13 faces) on 16 vCPUs, summing to 6.6 min.", "r²SCAN+rVV10 single point, 32 runs: from 15 s (16 atoms, 90 k-points) to 3.6 min (64 atoms, 40 k-points, cell with vacuum) on 16 vCPUs, summing to 37 min.", "r²SCAN+rVV10 single point, 4 runs: from 9 s (8 atoms, 128 k-points) to 38 s (16 atoms, 105 k-points) on 4 vCPUs (AMD EPYC), summing to 93 s.", "r²SCAN+rVV10 relaxation in a fixed cell, 13 runs (cell with vacuum): from 23 s (24 atoms, 9 k-points, 4 steps) to 3.6 min (64 atoms, 20 k-points, 5 steps) on 16 vCPUs, summing to 23 min.", "r²SCAN+rVV10 single point with band energies, 5 runs (cell with vacuum): from 61 s (40 atoms, 16 k-points, bands at 20 k-points) to 3.0 min (64 atoms, 15 k-points, bands at 14 k-points) on 16 vCPUs (AMD EPYC), summing to 10 min.", "r²SCAN+rVV10 single point with band energies (8 atoms, 75 k-points, bands at 1 k-point): 5 s on 4 vCPUs (AMD EPYC).", "HSE06 single point with band energies, 2 runs (8 atoms, 75 k-points): 20 s (bands at 2 k-points) and 21 s (bands at 3 k-points) on 16 vCPUs (AMD EPYC).", "HSE06 single point, 4 runs (cell with vacuum): from 5.3 min (24 atoms, 9 k-points) to 55 min (48 atoms, 6 k-points) on 16 vCPUs (AMD EPYC), summing to 2.4 h.", "HSE06 single point, 2 runs (48 atoms, 6 k-points, cell with vacuum): 36 to 37 min each on 32 vCPUs (AMD EPYC).", "Together these used 98 vCPU-hours.", "These runs were for 8 cuts of its faces together."]}}